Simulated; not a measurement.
{"formula": "GdCo3Ga2", "space_group": "P6/mmm", "property": "plasma frequency and Fermi velocity", "method": {"name": "r²SCAN", "program": "The DFT code and BoltzTraP2 26.3.1", "known_error": "In our tests on 28 metals, its plasma frequencies missed the measured ones by 13% in the median and were mostly too high, most of all in the magnets Fe and FeSn, at 1.7 and 2.6 times the measured."}, "notes": ["BoltzTraP2 interpolated the bands from 1152 irreducible k-points. The sums over the Fermi surface are at 300 K, without spin–orbit coupling. The plasma frequency is Drude's, unscreened. All electrons are taken to have one mean free path λ, which isn't calculated. Correlations that make electrons heavier are left out.", "These are the figures of the magnetic order that is given, and can change much with that order.", "The remaining notes are on the crystal's structure and ground state.", "r²SCAN puts the magnetic metals Cr, Fe and Co too low in energy beside many of their compounds, so one that has been made can seem unstable, most of all where that element is among its competing phases.", "A non-collinear magnetic order, of which none was calculated, may be lower.", "r²SCAN can give a metal moments that are too large, or that the real one lacks, and can choose the wrong order."], "caution": "The crystal's structure or ground state is in some doubt; see the notes after the results.", "values": {"plasma_frequency_eV": 3.36, "rms_fermi_velocity_1e5_m_per_s": 3.16, "resistivity_times_mean_free_path_1e-16_ohm_m2": 17.2, "lowest_plasma_frequency_eV": 2.26, "highest_plasma_frequency_eV": 4.87, "resistivity_times_mean_free_path_along_best_axis_1e-16_ohm_m2": 9.25, "resistivity_times_mean_free_path_along_worst_axis_1e-16_ohm_m2": 30.4, "spin_polarisation_of_current_percent": -48}, "structure": {"cell": {"a": 8.815, "c": 4}, "sites": [["Gd", "1a", 0, 0, 0], ["Gd", "2d", "1/3", "2/3", 0.5], ["Co", "3f", 0.5, 0, 0], ["Co", "6l", 0.1849, 0.3698, 0], ["Ga", "6k", 0.3077, 0, 0.5]], "relaxed_in": "r²SCAN", "starting_structure": "a calculated one from the Open Quantum Materials Database"}, "ground_state": {"method": "r²SCAN", "program": "dft", "energy_above_hull_meV_per_atom": 81, "magnetic_order": "ferrimagnetic", "kind_of_order_is_decided_in_this_method": false}, "notes_on_the_results": {"notes": ["The plasma frequency is 2.26 eV in the ab plane and 4.87 along c, with a root mean square of 3.36.", "The resistivity times λ is 30.4 × 10⁻¹⁶ Ω m² in the ab plane and 9.25 along c, with a harmonic mean of 17.2.", "The mean plasma frequency is 1.71 eV for the majority spin and 2.90 eV for the minority spin, which add in squares. In these sums the two spins have 0.43 and 0.22 states per eV and atom, with root-mean-square velocities of 1.96 and 4.72 × 10⁵ m/s. With one relaxation time, the current's spin polarisation is 48%, in favour of the minority spin.", "The remaining notes are on the crystal's structure and ground state.", "Another structure of this formula, one built by analogy with a form of TbCo₃Ga₂, in space group P-62m, lies 17 meV per atom below the crystal.", "The magnetic order is undecided, since the lowest states are too close to rank with confidence."]}, "run_times": {"this_property": ["r²SCAN single point with band energies, 17 runs (18 atoms, 504 k-points, spin-polarised): from 34 s (bands at 42 k-points) to 94 s (bands at 160 k-points) on 16 vCPUs (AMD EPYC), summing to 20 min.", "BoltzTraP2, band interpolation and Boltzmann transport, 5 runs (18 atoms): from 6 s (24 bands, 192 irreducible k-points) to 22 s (24 bands, 1,152 irreducible k-points) on 4 vCPUs, summing to 53 s.", "Together these used 5.3 vCPU-hours."]}}